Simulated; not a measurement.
{"formula": "C7H9NOS", "space_group": "P2_1/c", "property": "effective masses", "method": {"name": "r²SCAN+rVV10 without spin–orbit coupling or phonons, as the bare bands' conductivity masses, averaged over each edge's carriers at 300 K", "program": "The DFT code and BoltzTraP2 26.3.1"}, "notes": ["A carrier's mass is the harmonic mean over directions.", "The distance to the next band is the least at one k-point, among the states within 0.1 eV of the edge.", "Values are capped at 50 mₑ. A heavier mass is only rough, and the interpolation's noise can make it far too light.", "Coordinates of k are in the reciprocal axes of the conventional cell.", "The remaining notes are on the crystal's structure and ground state.", "In a crystal of molecules, the gap in r²SCAN+rVV10 was typically 35 to 45% narrower than by G₀W₀ in our tests."], "caution": "Some of these results are doubtful; see the notes after them.", "structure": {"cell": {"a": 4.948, "b": 25.166, "c": 7.31, "beta": 127.32}, "sites": [["C", "4e", -0.0322, 0.1486, 0.1195], ["C", "4e", 0.0883, 0.6169, 0.0951], ["C", "4e", 0.0543, 0.1521, 0.3391], ["C", "4e", 0.2586, 0.6098, 0.5334], ["C", "4e", 0.3163, 0.5776, 0.2454], ["C", "4e", 0.401, 0.5751, 0.4655], ["C", "4e", 0.4655, 0.5398, 0.1702], ["H", "4e", -0.026, 0.1207, 0.5746], ["H", "4e", 0.0598, 0.7248, 0.7939], ["H", "4e", 0.2279, 0.1827, 0.4558], ["H", "4e", 0.3426, 0.7247, 0.7328], ["H", "4e", 0.3283, 0.6078, 0.7053], ["H", "4e", 0.5492, 0.561, 1.082], ["H", "4e", 0.2775, 0.5103, 0.0495], ["H", "4e", 0.3166, 0.0185, 0.1847], ["H", "4e", 0.5853, 0.5458, 0.5869], ["O", "4e", 0.2874, 0.2384, 0.2096], ["N", "4e", 0.147, 0.7049, 0.7168], ["S", "4e", 0.1817, 0.1918, 0.0493]], "relaxed_in": "r²SCAN+rVV10", "starting_structure": "a measured one from the Crystallography Open Database"}, "values": {"electron_mass_mₑ": 3.2, "electron_masses_by_direction_mₑ": {"along a": 1.4, "normal to the ab plane": 7.1, "along b": 11}, "electron_density_of_states_mass_mₑ": 4.3, "effective_density_of_conduction_states_at_300_K_per_cm3": 2.2e+20, "conduction_bottom_at": "zone-boundary point k = (0.5, 0, 0)", "distance_to_the_next_conduction_band_eV": 0.0, "hole_mass_mₑ": 9.5, "hole_masses_by_direction_mₑ": {"at 11° from the normal to the bc plane": 3.5, "along b": 49, "at 11° from c": "over 50"}, "hole_density_of_states_mass_mₑ": 14, "effective_density_of_valence_states_at_300_K_per_cm3": 1.3e+21, "valence_top_at": "near k = (0.15, 0, −0.3)", "distance_to_the_next_valence_band_eV": 0.0}, "ground_state": {"method": "r²SCAN+rVV10", "program": "dft", "energy_above_hull_meV_per_atom": 191, "magnetic_order": "none"}, "notes_on_the_results": {"notes": ["Holes, whose edge lies at a point near k = (0.15, 0, −0.3): 3.47 mₑ at 11° from the normal to the bc plane, 48.8 along b and 170 at 11° from c, with a harmonic mean of 9.53. Their density-of-states mass, with all bands and valleys, is 13.6 mₑ. At the edge's own wavevector, the next band lies 0.01 eV lower. Among the states within 0.1 eV of the edge, that vertical distance falls to zero.", "HSE06 puts the valence top at zone-boundary point k = (0.5, 0, 0), so the holes' masses may differ from these.", "The remaining notes are on the crystal's structure and ground state.", "Its volume ends 8% smaller than in the measured structure from which it began. The calculation leaves out thermal and zero-point expansion."], "on_the_method": {"known_error": "We have no test on crystals of molecules or on bands as narrow as its electrons' and holes', whose masses depend strongly on the functional, and whose real carriers often hop as small polarons."}}, "run_times": {"this_property": ["r²SCAN+rVV10 single point with band energies, 6 runs (76 atoms, 16 k-points): from 8 s (bands at 1 k-point) to 2.5 min (bands at 320 k-points) on 16 vCPUs, summing to 8.3 min.", "BoltzTraP2, band interpolation and Boltzmann transport (76 atoms, 11 bands, 475 irreducible k-points): 3 s on 4 vCPUs (AMD EPYC).", "Together these used 2.2 vCPU-hours."]}}